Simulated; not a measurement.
{"formula": "C30H20Cu4N2O16", "space_group": "P-1", "property": "Bader charges", "method": {"name": "r²SCAN+rVV10, with Bader's analysis of the density", "program": "our DFT code", "known_error": "In our tests on over 100 crystals, our DFT code's and VASP's mean charges of an element differed by 0.01 e in the median, and by about 0.3 e at most, in perchlorates, where our DFT code's match a calculation with all the electrons."}, "notes": ["Sites are numbered by element in the order of the structure's list, and are given only where an element's atoms differ by 0.05 e or more.", "A Bader charge is not an oxidation state: in a salt it's usually smaller, and in an alloy it also counts how the atoms share the space.", "Our own script averages the atoms' charges, and gives any maximum of the density on a bond between two like atoms of a non-metal or metalloid to those atoms.", "The remaining notes are on the crystal's structure and ground state.", "r²SCAN binds monovalent Cu in oxides too weakly against divalent Cu and the metal, by about 0.1 eV for each Cu atom in our test against measurement. So it makes Cu₂O unstable against CuO and Cu, though the real one is stable.", "Without a U, the gap in r²SCAN+rVV10 of a compound with moments on an open d shell can be several times too narrow.", "r²SCAN+rVV10 can choose the wrong magnetic order, or give one to a crystal that really has none."], "structure": {"cell": {"a": 8.124, "b": 9.942, "c": 10.772, "alpha": 63.18, "beta": 72.64, "gamma": 76.49}, "sites": [["N", "2i", 0.1788, 0.3154, 0.2667], ["H", "2i", 0.0088, 0.1561, 0.398], ["H", "2i", 0.0632, 0.1178, 0.8893], ["H", "2i", 0.1213, 0.1402, 0.7108], ["H", "2i", 0.127, 0.7219, 0.4357], ["H", "2i", 0.2175, 0.624, 0.3004], ["H", "2i", 0.2417, 0.6418, 0.967], ["H", "2i", 0.2691, 0.0389, 0.5735], ["H", "2i", 0.3343, 0.4862, 0.1469], ["H", "2i", 0.381, 0.9006, 0.9397], ["H", "2i", 0.4583, 0.6013, 0.5677], ["Cu", "2i", 0.32, 0.1941, 0.156], ["Cu", "2i", 0.4967, 0.8651, 0.1421], ["C", "2i", 0.0248, 0.67, 0.5265], ["C", "2i", 0.0354, 0.4623, 0.4506], ["C", "2i", 0.0504, 0.2602, 0.3809], ["C", "2i", 0.0741, 0.0609, 0.8205], ["C", "2i", 0.1046, 0.9789, 0.162], ["C", "2i", 0.1662, 0.5202, 0.3293], ["C", "2i", 0.2327, 0.4445, 0.2413], ["C", "2i", 0.2528, 0.8494, 0.7805], ["C", "2i", 0.2807, 0.6927, 0.852], ["C", "2i", 0.2923, 0.9174, 0.6325], ["C", "2i", 0.3538, 0.6027, 0.7764], ["C", "2i", 0.3673, 0.8269, 0.5569], ["C", "2i", 0.3832, 0.4342, 0.8589], ["C", "2i", 0.4002, 0.67, 0.6276], ["C", "2i", 0.4037, 0.9025, 0.3975], ["O", "2i", 0.1244, 0.1161, 0.1127], ["O", "2i", 0.1947, 0.9283, 0.8647], ["O", "2i", 0.2171, 0.866, 0.1983], ["O", "2i", 0.316, 0.0292, 0.3457], ["O", "2i", 0.3481, 0.3886, 0.9929], ["O", "2i", 0.4427, 0.3537, 0.7891], ["O", "2i", 0.5147, 0.8338, 0.329], ["O", "2i", 0.4953, 0.9118, 0.944]], "relaxed_in": "r²SCAN+rVV10", "starting_structure": "a measured one from the Crystallography Open Database"}, "values": {"mean_charges_e": {"N": -1.31, "H": 0.15, "Cu": 1.26, "C": 0.47, "O": -1.23}, "charges_of_unlike_sites_e": {"H1": 0.1, "H2": 0.1, "H3": 0.06, "H4": 0.11, "H5": 0.14, "H6": 0.1, "H7": 0.09, "H8": 0.1, "H9": 0.62, "H10": 0.11, "C1": -0.03, "C2": -0.01, "C3": 0.53, "C4": 0.44, "C5": 1.76, "C6": -0.02, "C7": 0.52, "C8": 0.51, "C9": 0.0, "C10": -0.02, "C11": -0.01, "C12": -0.02, "C13": 1.72, "C14": -0.01, "C15": 1.71, "O1": -1.27, "O2": -1.17, "O3": -1.28, "O4": -1.24, "O5": -1.24, "O6": -1.22, "O7": -1.21, "O8": -1.17}, "mean_basin_volumes_Å3": {"N": 13.3, "H": 5.4, "Cu": 10.7, "C": 9.1, "O": 14.8}}, "ground_state": {"method": "r²SCAN+rVV10", "program": "our DFT code", "energy_above_hull_meV_per_atom": 224, "magnetic_order": "antiferromagnetic"}, "notes_on_the_results": {"notes": ["The basins leave out 7% of the cell, where the density is under 0.001 electrons per bohr³."]}, "run_times": {"this_property": ["Our DFT code, r²SCAN+rVV10 single point with Bader charges (144 atoms, 32 k-points, spin-polarised): 16 min on 16 vCPUs (AMD EPYC)."]}}